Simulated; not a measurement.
{"formula": "CaAgZn2", "space_group": "Cmcm", "property": "plasma frequency and Fermi velocity", "method": {"name": "r²SCAN", "program": "The DFT code and BoltzTraP2 26.3.1", "known_error": "In our tests on 28 metals, its plasma frequencies missed the measured ones by 13% in the median and were mostly too high, most of all in the magnets Fe and FeSn, at 1.7 and 2.6 times the measured."}, "notes": ["BoltzTraP2 interpolated the bands from 1540 irreducible k-points. The sums over the Fermi surface are at 300 K, without spin–orbit coupling. The plasma frequency is Drude's, unscreened. All electrons are taken to have one mean free path λ, which isn't calculated. Correlations that make electrons heavier are left out."], "values": {"plasma_frequency_eV": 5.3, "rms_fermi_velocity_1e5_m_per_s": 6.47, "resistivity_times_mean_free_path_1e-16_ohm_m2": 12.6, "lowest_plasma_frequency_eV": 4.34, "highest_plasma_frequency_eV": 6.54, "resistivity_times_mean_free_path_along_best_axis_1e-16_ohm_m2": 8.98, "resistivity_times_mean_free_path_along_worst_axis_1e-16_ohm_m2": 17.2}, "structure": {"cell": {"a": 4.6, "b": 10.04, "c": 6.829}, "sites": [["Ca", "4c", 0, 0.087, 0.25], ["Ag", "4c", 0, 0.7906, 0.25], ["Zn", "8f", 0, 0.3779, 0.0647]], "relaxed_in": "r²SCAN", "starting_structure": "a calculated one from the Alexandria database"}, "ground_state": {"method": "r²SCAN", "program": "dft", "energy_above_hull_meV_per_atom": 30, "magnetic_order": "none"}, "notes_on_the_results": {"notes": ["The plasma frequency is 6.54 eV along c, 4.77 along a and 4.34 along b, with a root mean square of 5.30. On their own k-mesh, these sums have 0.51 states per eV and atom at the Fermi level.", "The resistivity times λ is 8.98 × 10⁻¹⁶ Ω m² along c, 14.6 along a and 17.2 along b, with a harmonic mean of 12.6."]}, "run_times": {"this_property": ["r²SCAN single point with band energies (8 atoms, 288 k-points, bands at 90 k-points): 23 s on 4 vCPUs (AMD EPYC).", "r²SCAN single point with band energies, 6 runs (8 atoms, 288 k-points): from 11 s (bands at 240 k-points) to 26 s (bands at 1,540 k-points) on 16 vCPUs (AMD EPYC), summing to 86 s.", "BoltzTraP2, band interpolation and Boltzmann transport, 4 runs (8 atoms, 6 bands): from 7 s (90 irreducible k-points) to 16 s (1,540 irreducible k-points) on 4 vCPUs (Intel Xeon), summing to 40 s.", "Together these used 27 vCPU-minutes."]}}